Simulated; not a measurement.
{"series": "In through openings in monolayer 1H-WSe₂", "what_changes": "the opening", "about": "These values are gathered from the members' own records, and the series may have further members that aren't given here. A pair of members is compared in the methods that have both. The methods disagree on it if two put it in opposite orders, each by more than any stated margin, and it's otherwise too close to tell if one is within that margin. Signs are counted likewise. A percentage is null where the mean size is within the margin. Agreement between methods doesn't show that they're right.", "quantities": [{"quantity": "the barrier for one neutral atom to pass through, from where it lands on the upper face (0 where it falls into the opening; a low one can hide a deep trap, as it leaves out the energy to get away), in eV", "methods_and_checks": ["Plane-wave PAW DFT in our DFT code, on a neutral, free-standing sheet. r²SCAN+rVV10 (in TaS₂ and NbS₂, rev-vdW-DF2) relaxed the minima and paths, which the learned potential PET-MAD-S 1.6 proposed, and the other functionals are single points at its structures. The barriers are unchecked, as we found no measured one for a metal's passage through a known opening. Against related measurements, mostly on supported sheets or bulk crystals, r²SCAN+rVV10 missed two of our marks. Taking a top under the free atom's energy plus 0.3 eV as passable, it gave 4 of 5 reported outcomes (3 of them inferred with DFT's help), but not the only one that was blocked, Au at bilayer silica. For K on graphene it gave a binding 46% (0.46 eV) stronger, and a height just over 7% lower, than those on graphite, against marks of 25% and 7%. It met our marks on 6 bond lengths in graphene's holes (1.2% off on average; 4 are EXAFS fits of N-doped carbon powders) and on adatoms' sites and magnetism (5 of 6 right, but not Co's site). The search can miss a lower path or minimum. A second one, with other random starts and twice the effort, moved 5 of 58 random cases' barriers by over 0.1 eV: one down by 0.4 eV (53%), and four up by 8 to 14%. Another learned potential led DFT to a barrier over 0.1 eV lower in 2 of 27 (by 4 to 5%), and to such a deeper minimum in 1 of 28 (by 7% of its binding). Cells about twice as large moved 10 barriers by 0.05 eV on average (1.5% of their mean, but 45% of the smallest), and their binding energies by up to 7%, though the cases that depend most on the k-mesh weren't among them. In 4 cases VASP, on the same structures, differed by up to 0.02 eV in the barrier (at most 8%) and up to 0.13 eV in the binding energy (29% of that one)."], "members": [{"member": "O in place of one Se of the upper face", "r²SCAN+rVV10": 5.74, "HSE06+rVV10": 5.52, "rev-vdW-DF2": 5.83, "RPBE": 5.96}, {"member": "no defect", "r²SCAN+rVV10": 5.38, "HSE06+rVV10": 5.21, "rev-vdW-DF2": 5.52, "RPBE": 5.81}, {"member": "one Se vacancy in the upper face", "r²SCAN+rVV10": 6.06, "HSE06+rVV10": 6.12, "rev-vdW-DF2": 6.09, "RPBE": 6.15}, {"member": "one W vacancy", "note": "A trap lies on the path, out of which the atom has to climb about 1.8 eV in r²SCAN+rVV10, more than the barrier from above. On the way from below the atom meets a trap, out of which it has to climb about 1.8 eV in r²SCAN+rVV10, more than the barrier from that side. In r²SCAN+rVV10 the opening holds the atom 3.4 eV more tightly than the perfect sheet does, so getting away costs more than passing.", "r²SCAN+rVV10": 0.19, "HSE06+rVV10": 0.08, "rev-vdW-DF2": 0.32, "RPBE": 0.46}, {"member": "two Se vacancies, one in each face and as close as they can be", "note": "The program couldn't confirm that the top is a first-order saddle.", "r²SCAN+rVV10": 3.19, "HSE06+rVV10": 3.05, "rev-vdW-DF2": 3.26, "RPBE": 3.46}, {"member": "two neighbouring Se vacancies in the upper face", "r²SCAN+rVV10": 4.61, "HSE06+rVV10": 4.7, "rev-vdW-DF2": 4.69, "RPBE": 4.71}, {"member": "a vacancy of one W and three of its Se neighbours (cut from the upper face)", "note": "In r²SCAN+rVV10 the opening holds the atom 1.7 eV more tightly than the perfect sheet does, so getting away costs more than passing.", "r²SCAN+rVV10": 0.5, "HSE06+rVV10": 0.39, "rev-vdW-DF2": 0.59, "RPBE": 0.71}, {"member": "two neighbouring empty Se columns", "note": "The highest hop stays outside the sheet, on one face, so the crossing itself is easier than the barrier. In r²SCAN+rVV10 the opening holds the atom 1.6 eV more tightly than the perfect sheet does, so getting away costs more than passing.", "r²SCAN+rVV10": 0.99, "HSE06+rVV10": 1.01, "rev-vdW-DF2": 1.23, "RPBE": 1.02}, {"member": "a vacancy of one W and all its six Se neighbours", "note": "From above the atom relaxes as far as it does from below, so no barrier was found on the way in. What holds it back is the depth of its minimum. In r²SCAN+rVV10 the opening holds the atom 4.9 eV more tightly than the perfect sheet does, so getting away costs more than passing. ", "r²SCAN+rVV10": 0.0}], "agreement": {"margin": 0.1, "all methods": {"on_each_member's_sign": {"agree": 7, "disagree": 0, "too_close_to_tell": 1}, "on_each_pair's_order": {"agree": 28, "disagree": 0}}, "HSE06+rVV10 against r²SCAN+rVV10": {"on_each_member's_sign": {"agree": 7, "disagree": 0, "too_close_to_tell": 1}, "on_each_pair's_order": {"agree": 28, "disagree": 0}, "mean_difference": -0.0725, "mean_absolute_difference_as_percent_of_the_mean_size": 3.5, "mean_absolute_difference_in_changes_between_members_as_percent_of_their_mean_size": 4.6}, "rev-vdW-DF2 against r²SCAN+rVV10": {"on_each_member's_sign": {"agree": 8, "disagree": 0}, "on_each_pair's_order": {"agree": 28, "disagree": 0}, "mean_difference": 0.109, "mean_absolute_difference_as_percent_of_the_mean_size": 3.3, "mean_absolute_difference_in_changes_between_members_as_percent_of_their_mean_size": 2.4}, "RPBE against r²SCAN+rVV10": {"on_each_member's_sign": {"agree": 8, "disagree": 0}, "on_each_pair's_order": {"agree": 28, "disagree": 0}, "mean_difference": 0.202, "mean_absolute_difference_as_percent_of_the_mean_size": 6.1, "mean_absolute_difference_in_changes_between_members_as_percent_of_their_mean_size": 5.2}}}, {"quantity": "the atom's binding energy in the deepest minimum that was found at the opening with the sheet's atoms in their places, from the free atom (positive where it binds), in eV", "methods_and_checks": ["Plane-wave PAW DFT in our DFT code, on a neutral, free-standing sheet. r²SCAN+rVV10 (in TaS₂ and NbS₂, rev-vdW-DF2) relaxed the minima and paths, which the learned potential PET-MAD-S 1.6 proposed, and the other functionals are single points at its structures. The barriers are unchecked, as we found no measured one for a metal's passage through a known opening. Against related measurements, mostly on supported sheets or bulk crystals, r²SCAN+rVV10 missed two of our marks. Taking a top under the free atom's energy plus 0.3 eV as passable, it gave 4 of 5 reported outcomes (3 of them inferred with DFT's help), but not the only one that was blocked, Au at bilayer silica. For K on graphene it gave a binding 46% (0.46 eV) stronger, and a height just over 7% lower, than those on graphite, against marks of 25% and 7%. It met our marks on 6 bond lengths in graphene's holes (1.2% off on average; 4 are EXAFS fits of N-doped carbon powders) and on adatoms' sites and magnetism (5 of 6 right, but not Co's site). The search can miss a lower path or minimum. A second one, with other random starts and twice the effort, moved 5 of 58 random cases' barriers by over 0.1 eV: one down by 0.4 eV (53%), and four up by 8 to 14%. Another learned potential led DFT to a barrier over 0.1 eV lower in 2 of 27 (by 4 to 5%), and to such a deeper minimum in 1 of 28 (by 7% of its binding). Cells about twice as large moved 10 barriers by 0.05 eV on average (1.5% of their mean, but 45% of the smallest), and their binding energies by up to 7%, though the cases that depend most on the k-mesh weren't among them. In 4 cases VASP, on the same structures, differed by up to 0.02 eV in the barrier (at most 8%) and up to 0.13 eV in the binding energy (29% of that one)."], "members": [{"member": "O in place of one Se of the upper face", "r²SCAN+rVV10": 1.33, "HSE06+rVV10": 1.37, "rev-vdW-DF2": 1.15, "RPBE": 0.36}, {"member": "no defect", "r²SCAN+rVV10": 0.91, "HSE06+rVV10": 0.92, "rev-vdW-DF2": 0.93, "RPBE": 0.39}, {"member": "one Se vacancy in the upper face", "r²SCAN+rVV10": 2.31, "HSE06+rVV10": 2.5, "rev-vdW-DF2": 2.13, "RPBE": 1.44}, {"member": "one W vacancy", "r²SCAN+rVV10": 4.36, "HSE06+rVV10": 4.97, "rev-vdW-DF2": 3.49, "RPBE": 2.74}, {"member": "two Se vacancies, one in each face and as close as they can be", "note": "The program couldn't confirm that the top is a first-order saddle.", "r²SCAN+rVV10": 2.22, "HSE06+rVV10": 2.4, "rev-vdW-DF2": 2.07, "RPBE": 1.4}, {"member": "two neighbouring Se vacancies in the upper face", "r²SCAN+rVV10": 2.34, "HSE06+rVV10": 2.52, "rev-vdW-DF2": 2.17, "RPBE": 1.49}, {"member": "a vacancy of one W and three of its Se neighbours (cut from the upper face)", "r²SCAN+rVV10": 2.64, "HSE06+rVV10": 2.9, "rev-vdW-DF2": 2.35, "RPBE": 1.69}, {"member": "two neighbouring empty Se columns", "r²SCAN+rVV10": 2.56, "HSE06+rVV10": 2.77, "rev-vdW-DF2": 2.36, "RPBE": 1.7}, {"member": "a vacancy of one W and all its six Se neighbours", "r²SCAN+rVV10": 5.86, "HSE06+rVV10": 6.15, "rev-vdW-DF2": 5.43, "RPBE": 4.82}], "agreement": {"margin": 0.1, "all methods": {"on_each_member's_sign": {"agree": 9, "disagree": 0}, "on_each_pair's_order": {"agree": 31, "disagree": 0, "too_close_to_tell": 5}}, "HSE06+rVV10 against r²SCAN+rVV10": {"on_each_member's_sign": {"agree": 9, "disagree": 0}, "on_each_pair's_order": {"agree": 33, "disagree": 0, "too_close_to_tell": 3}, "mean_difference": 0.219, "mean_absolute_difference_as_percent_of_the_mean_size": 8.0, "mean_absolute_difference_in_changes_between_members_as_percent_of_their_mean_size": 11.1}, "rev-vdW-DF2 against r²SCAN+rVV10": {"on_each_member's_sign": {"agree": 9, "disagree": 0}, "on_each_pair's_order": {"agree": 32, "disagree": 0, "too_close_to_tell": 4}, "mean_difference": -0.272, "mean_absolute_difference_as_percent_of_the_mean_size": 10.2, "mean_absolute_difference_in_changes_between_members_as_percent_of_their_mean_size": 15.5}, "RPBE against r²SCAN+rVV10": {"on_each_member's_sign": {"agree": 9, "disagree": 0}, "on_each_pair's_order": {"agree": 31, "disagree": 0, "too_close_to_tell": 5}, "mean_difference": -0.944, "mean_absolute_difference_as_percent_of_the_mean_size": 34.7, "mean_absolute_difference_in_changes_between_members_as_percent_of_their_mean_size": 18.0}}}]}